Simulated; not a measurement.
{"formula": "Ba2NiIn", "space_group": "Cm", "property": "plasma frequency and Fermi velocity", "method": {"name": "r²SCAN+rVV10", "program": "The DFT code and BoltzTraP2 26.3.1", "known_error": "In our tests on 28 metals, its plasma frequencies missed the measured ones by 13% in the median and were mostly too high, most of all in the magnets Fe and FeSn, at 1.7 and 2.6 times the measured."}, "notes": ["BoltzTraP2 interpolated the bands from 3799 irreducible k-points. The sums over the Fermi surface are at 300 K, without spin–orbit coupling. The plasma frequency is Drude's, unscreened. All electrons are taken to have one mean free path λ, which isn't calculated. Correlations that make electrons heavier are left out.", "These are the figures of the magnetic order that is given, and can change much with that order."], "caution": "The crystal's structure or ground state is in some doubt; see the notes after the results.", "structure": {"cell": {"a": 7.551, "b": 4.754, "c": 9.214, "beta": 109.79}, "sites": [["Ba", "2a", 0, 0, 0], ["Ba", "2a", 0.2106, 0, 0.514], ["Ni", "2a", 0.4116, 0, 0.2573], ["In", "2a", 0.7567, 0, 0.2571]], "relaxed_in": "r²SCAN+rVV10", "starting_structure": "a calculated one from the Alexandria database"}, "values": {"plasma_frequency_eV": 2.29, "rms_fermi_velocity_1e5_m_per_s": 3.04, "resistivity_times_mean_free_path_1e-16_ohm_m2": 32.4, "lowest_plasma_frequency_eV": 1.43, "highest_plasma_frequency_eV": 2.78, "resistivity_times_mean_free_path_along_best_axis_1e-16_ohm_m2": 22.7, "resistivity_times_mean_free_path_along_worst_axis_1e-16_ohm_m2": 57.9}, "ground_state": {"method": "r²SCAN+rVV10", "program": "dft", "energy_above_hull_meV_per_atom": 150, "magnetic_order": "antiferromagnetic"}, "notes_on_the_results": {"notes": ["The plasma frequency is 2.78 eV along b, 2.43 along a and 1.43 normal to the ab plane, with a root mean square of 2.29. On their own k-mesh, these sums have 0.84 states per eV and atom at the Fermi level.", "The resistivity times λ is 22.7 × 10⁻¹⁶ Ω m² along b, 31.9 along a and 57.9 normal to the ab plane, with a harmonic mean of 32.4.", "The remaining notes are on the crystal's structure and ground state.", "The crystal's relaxation began in space group R3m with 4 atoms in the primitive cell, and didn't keep that symmetry.", "Only some starts reach its moments, and DFT often gives such a metal moments that the real one lacks, so this one's may not be real."]}, "run_times": {"this_property": ["r²SCAN+rVV10 single point with band energies, 13 runs (8 atoms, 280 k-points, spin-polarised): from 43 s (bands at 74 k-points) to 2.0 min (bands at 950 k-points) on 16 vCPUs (AMD EPYC), summing to 17 min.", "BoltzTraP2, band interpolation and Boltzmann transport, 4 runs (8 atoms, 12 bands): from 4 s (74 irreducible k-points) to 13 s (1,358 irreducible k-points) on 4 vCPUs (AMD EPYC), summing to 29 s.", "BoltzTraP2, band interpolation and Boltzmann transport (8 atoms, 12 bands, 3,799 irreducible k-points): 35 s on 32 vCPUs (Intel Xeon).", "Together these used 5.0 vCPU-hours."]}}